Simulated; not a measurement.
{"formula": "Hf2BiP", "space_group": "R3m", "property": "electric field gradients and quadrupole couplings", "method": {"name": "r²SCAN", "program": "dft", "known_error": "In our tests on 74 crystals, 83 quadrupole couplings of various elements lay typically 10% from the measured ones, and within 25% four times in five, though small ones can be far off."}, "notes": ["The gradients are for atoms at rest. Vzz is the tensor's principal value of largest size. A coupling is the size of eQVzz/h, for the isotope's tabulated quadrupole moment Q (Stone, IAEA, INDC(NDS)-0833, 2021, and for Bi arXiv:2503.19488). A site's number counts its element's sites in the structure's order. The gradients are calculated with harder PAW data than usual, which can change the gradients at elements other than Bi by about a tenth.", "Spin–orbit coupling is left out, which can move the gradients at and beside Hf and Bi. In our tests it moved some heavy elements' by next to nothing, and Bi's in Bi₂Se₃ by over half."], "caution": "Some of these results are doubtful; see the notes after them.", "values": {"sites": {"Hf1": {"Vzz_1e21_V_per_m2": -0.49, "asymmetry": 0.0, "isotope": "177Hf", "quadrupole_coupling_size_MHz": 40.0, "highest_NQR_line_MHz": 8.57}, "Hf2": {"Vzz_1e21_V_per_m2": -0.89, "asymmetry": 0.0, "isotope": "177Hf", "quadrupole_coupling_size_MHz": 72.2, "highest_NQR_line_MHz": 15.5}, "Bi": {"Vzz_1e21_V_per_m2": -5.09, "asymmetry": 0.0, "Vzz_axis": "along c", "isotope": "209Bi", "quadrupole_coupling_size_MHz": 52.0, "highest_NQR_line_MHz": 8.66}, "P": {"Vzz_1e21_V_per_m2": -0.15, "asymmetry": 0.0}}}, "structure": {"cell": {"a": 3.804, "c": 20.387}, "sites": [["Hf", "3a", 0, 0, 0], ["Hf", "3a", 0, 0, 0.2021], ["Bi", "3a", 0, 0, 0.4338], ["P", "3a", 0, 0, 0.6027]], "relaxed_in": "r²SCAN", "starting_structure": "a calculated one from the Alexandria database"}, "ground_state": {"method": "r²SCAN", "program": "dft", "energy_above_hull_meV_per_atom": 50, "magnetic_order": "none"}, "notes_on_the_results": {"notes": ["By Löwdin's projections, Bi's p orbital along the axis of Vzz holds 1.24 electrons, and the two across it 1.20 each on average. These counts move charge from anions to cations, so they compare only between sites with like neighbours, and to about 0.03 electron. In our tests an imbalance of under 0.2 electron followed the gradient poorly.", "At Hf1, Hf2 and P, a coarser mesh of k-points may change the gradient by up to a quarter, or by 0.04 × 10²¹ V/m² where it is small.", "The remaining notes are on the crystal's structure and ground state.", "The crystal lies 50 meV per atom above another structure of this formula, one built by analogy with a form of Hf₂SbP, in space group P6_3/mmc."]}, "run_times": {"this_property": ["r²SCAN single point with electric field gradients, 2 runs (4 atoms, 800 eV cutoff): 25 s (5,324 k-points) and 1.9 min (13,500 k-points) on 16 vCPUs.", "r²SCAN single point (4 atoms, 2,916 k-points): 65 s on 4 vCPUs (Intel Xeon).", "Together these used 42 vCPU-minutes."]}}